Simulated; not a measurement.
{"what": "the F 1s, Si 2p and O 1s XPS lines at a defect", "defect": "a dangling bond on O, backed by one Si", "passivant": "F in place of the O", "place": "4.0 Å into the amorphous SiO₂ from interface 1, Si(001) under SiO₂", "stack": "SiO₂ on Si(001)", "series": ["XPS lines: one dangling bond's passivants (at H141, a dangling bond on O, backed by one Si) in a stack of SiO₂ on Si(001), by the passivant"], "model": "The clean cell has 258 atoms and is 12.2 × 12.2 Å in the plane. It repeats 18 Å of Si and 12 Å of amorphous SiO₂, with no vacuum. In the plane the Si has r²SCAN's lattice constant (a = 5.444 Å). The film is one small, fully bonded network of about 2.3 g/cm³, which stands in for the glass. The channel's atoms with one, two and three bonds to O number 2, 6 and 2 at interface 1, and 4, 5 and 2 at interface 2. The cell is one of 48 networks that were annealed by switching bonds under a model of springs, with six H atoms on chosen sorts of site. The learned potential PET-MAD relaxed the lowest, and r²SCAN chose among eight for a low energy, a clean gap, a small field in the channel and a usual density. The cell was aged until 47 anneals and pushes with PET-MAD proposed nothing that r²SCAN put 0.01 eV lower. r²SCAN then relaxed its atoms and its period. A real interface has many local structures, and this is only one.", "method": "XPS binding energies by ΔSCF in VASP 6.6.1, with plane waves to 420 eV and PAW potentials, in the screened hybrid HSE06, the meta-GGA r²SCAN and the GGA PBEsol, each self-consistent. A binding energy is the total energy with one core electron taken from one atom, less the ground state's, with the atoms held. The valence electrons relax about the hole. The hole is spherical and has no spin, and the other core electrons are frozen, so there are no multiplets, spin–orbit splittings, satellites or widths. The structures were relaxed beforehand in our DFT code's HSE06. The runs have the one k-point (¼, ¼, ¼). The electron leaves the cell, and the hole's periodic images are removed by this study's own solution of Komsa and Pasquarello's model, with the layers' calculated optical permittivities. That leaves a lone hole at its nearest interface, with the thick layer on each side going on for ever, and with any layer of under 8.5 Å between them as it is. No layer has free carriers. The defect has the lowest form that a search found near its site, from starts that were built by rule or proposed by learned potentials. It's named as it was built, and its bonds show what it became. Only a few of the added and near atoms have a hole. Most near ones were picked for a bond to an added atom or for the largest change of their potential in our DFT code, so they aren't typical. Each charge has the spin that a search for lower electronic states found in our DFT code, and keeps it with the hole. Of the charges that stayed at the defect, those given are up to three that HSE06 has lowest as the Fermi level crosses the gap of Si, with the one at its top, and the neutral one of a bare O vacancy. None under −4 was tried, and those over +4 only for some impurities and added protons. The defect's own images are removed by that model too, with static permittivities, and its cell is lined up with the clean stack at the far atoms. The PAW files are F, H, O and Si_GW. VASP's warning from BRMIX comes once, as a charged cell's run starts from neutral atoms' densities, and is harmless there. Where mixing didn't settle, a run went on by direct minimisation, and any error from FEXCP is that first try's.", "known_errors": "Against measurements, this study's HSE06 values (r²SCAN's at metals) were off on average by 0.32 eV (28.4%) in 55 shifts of atoms at interfaces or defects (with the right sign in 50 of the 51 of 0.3 eV or more), 0.33 eV (12.1%) in 16 shifts between layers (with the right sign in 16 of the 16 of 0.3 eV or more) and 0.42 eV (42% of a typical shift of 1 eV) in 38 lines counted from another element's or from a metal's Fermi level. Our marks are 25% with nine right signs in ten for each of the first two groups, and 0.5 eV for the third. By those, the first misses. Without GeO₂'s values, whose miss led us to change Ge's PAW file, the first group was 0.29 eV (26.6%) off, and the first misses. 49 more measured values have no calculated one. A measured peak's assignment to a bonding is itself often inferred, and some were measured on another shell, as Ga's and Ge's 3d. Of the shifts in the first two groups, Si's 36 were 0.20 eV (10.8%) off; O's 12 were 0.50 eV (32.1%) off. As a test of the frozen core, HSE06's shifts between gas molecules were set against all-electron ΔSCF in PySCF: F 1s was, on average over 9 shifts, 0.05 eV (3%) off, mostly too large; Si 2p was, on average over 5 shifts, 0.26 eV (12%) too large; O 1s was, on average over 15 shifts, 0.02 eV (1%) off. In r²SCAN, a cell of twice the area moved six shifts in three clean stacks by up to 0.04 eV (4% of a shift of 1 eV), and a 4 × 4 mesh of k-points by up to 0.01. A shift between two layers includes this model's interface dipole. Its error can only be judged from the band offsets, which have the functional's own error too. In our DFT code's HSE06 its barrier for holes from Si into amorphous SiO₂, as a mean over its interfaces, is 0.74 eV (17%) under the median of 4 laboratories' measurements. Over this study's defects the size checks average 0.02, 0.03 and 0.07 eV at charges 0, ±1 and ±2 (about 9, 3 and 6% of the initial-state changes), though far-reaching forms have none. At ±3 and ±4, where few have one, the correction for the defect's images averages 0.4 eV (25%). No higher charge has one, so those are the least sure. ", "conventions": "A shift is positive where the binding energy is higher, and counts from a layer's mean line in the clean stack: Si 2p from that of the Si and O 1s from that of the amorphous SiO₂. A mean line is that of the layer's regular inner atoms, with their mean initial state and the mean screening of up to three of them. A shift's initial-state part is that of the core's Kohn–Sham level in the ground state, and its final-state part is the rest, which comes from how the hole is screened. Each binding energy is calculated as a difference from the same line in a gas, and put on an absolute scale by the measured F 1s at 694.23 eV in HF (as given in Huang, J. Chem. Theory Comput., 20, 7990, 2024), Si 2p at 107.3 eV in SiH₄ (as given in Ozaki, arXiv:1607.05544, 2016) and O 1s at 539.9 eV in H₂O (as given in Huang, J. Chem. Theory Comput., 20, 7990, 2024). A shift uses no measured value. The valence edge of Si is its bulk's, at the layer's middle in the clean stack, in each functional's own bands, and a crystal's includes spin–orbit coupling. Its distance from this cell's last filled level is our DFT code's, with r²SCAN's for PBEsol. A measurement from the Fermi level is higher by that level's height over the edge. An IAO charge is an atom's charge in our DFT code's intrinsic atomic orbitals, in HSE06, without the hole. Atoms keep their numbers in the clean stack. A depth counts from the plane that divides two layers, which an interface's own atoms can lie on either side of. Both interfaces are Si(001) under SiO₂. Added atoms follow the last. A change is an atom's binding energy with the defect, less its own in the clean stack. Places in Å count from the defect's centre, with z across the layers.", "mean_lines_of_the_clean_stack": [{"line": "Si 2p", "layer": "Si", "inner_atoms": 90, "of_which_a_hole_counts_in_the_mean": 1, "shift_eV": "the zero", "Si 2p binding energy from the valence edge of Si, eV": {"HSE06": 99.15, "r²SCAN": 99.29, "PBEsol": 99.62}, "standard_deviation_of_their_initial_state_shifts_in_PBEsol_eV": 0.07, "slope_of_the_layer's_initial_state_shifts_along_z_in_PBEsol_eV_per_nm": 0.03, "part of the line that is screening by the other layers, in the continuum model, eV": 0.02}, {"line": "Si 2p", "layer": "amorphous SiO₂", "inner_atoms": 23, "of_which_a_hole_counts_in_the_mean": 3, "shift_eV": {"HSE06": 4.09, "r²SCAN": 4.21, "PBEsol": 3.82}, "Si 2p binding energy from the valence edge of Si, eV": {"HSE06": 103.24, "r²SCAN": 103.5, "PBEsol": 103.43}, "standard_deviation_of_their_initial_state_shifts_in_PBEsol_eV": 0.13, "slope_of_the_layer's_initial_state_shifts_along_z_in_PBEsol_eV_per_nm": 0.11, "part of the line that is screening by the other layers, in the continuum model, eV": -0.22}, {"line": "O 1s", "layer": "amorphous SiO₂", "inner_atoms": 42, "of_which_a_hole_counts_in_the_mean": 3, "shift_eV": "the zero", "O 1s binding energy from the valence edge of Si, eV": {"HSE06": 532.3, "r²SCAN": 532.63, "PBEsol": 532.79}, "standard_deviation_of_their_initial_state_shifts_in_PBEsol_eV": 0.1, "slope_of_the_layer's_initial_state_shifts_along_z_in_PBEsol_eV_per_nm": 0.11, "part of the line that is screening by the other layers, in the continuum model, eV": -0.22}], "the_same_atoms_in_the_clean_stack": [{"atom": "Si165", "place": "3.7 Å into the amorphous SiO₂ from interface 1", "bonds_angstrom": {"O243": 1.607, "O225": 1.61, "O140": 1.611, "O200": 1.616}, "iao_charge": 1.85, "Si 2p shift, eV": {"HSE06": 3.67, "r²SCAN": 3.78, "PBEsol": 3.39}, "parts_of_PBEsol's_shift_eV": {"initial_state": 1.01, "final_state": 2.38}}, {"atom": "O251", "place": "2.2 Å into the amorphous SiO₂ from interface 1", "bonds_angstrom": {"Si149": 1.638, "Si131": 1.645}, "bond_angles_degrees": [128], "iao_charge": -0.91, "O 1s shift, eV": {"HSE06": -0.26, "r²SCAN": -0.28, "PBEsol": -0.26}, "parts_of_PBEsol's_shift_eV": {"initial_state": 0.35, "final_state": -0.61}}], "with_the_defect": [{"charge": "0", "net_spin_moment_mu_B": 0, "Fermi levels at which our DFT code's HSE06 has it lowest of the charges that stayed at the defect, in eV over the valence edge of Si where that layer comes nearest, in a gap of 1.13 eV": [0.0, 1.13], "place": "3.9 Å into the amorphous SiO₂ from interface 1", "new_bonds_angstrom": {"Si165–F259": 1.57}, "atoms_with_a_hole": [{"atom": "F259", "which": "added", "place": "3.9 Å into the amorphous SiO₂ from interface 1", "bonds_angstrom": {"Si165": 1.573}, "iao_charge": -0.54, "F 1s binding energy from the valence edge of Si, eV": {"HSE06": 686.48, "r²SCAN": 686.82, "PBEsol": 686.9}}, {"atom": "Si165", "which": "bonded to the added F", "place": "3.7 Å into the amorphous SiO₂ from interface 1", "bonds_angstrom": {"F259": 1.573, "O225": 1.597, "O243": 1.6, "O200": 1.604}, "iao_charge": 1.92, "Si 2p shift, eV": {"HSE06": 4.33, "r²SCAN": 4.43, "PBEsol": 4.01}, "parts_of_PBEsol's_shift_eV": {"initial_state": 1.53, "final_state": 2.48}, "change_eV": {"HSE06": 0.66, "r²SCAN": 0.65, "PBEsol": 0.62}, "parts_of_PBEsol's_change_eV": {"initial_state": 0.52, "final_state": 0.1}}, {"atom": "O251", "which": "2.9 Å from the defect's centre", "place": "2.1 Å into the amorphous SiO₂ from interface 1", "bonds_angstrom": {"Si149": 1.625, "Si131": 1.632}, "bond_angles_degrees": [128], "iao_charge": -0.91, "O 1s shift, eV": {"HSE06": -0.53, "r²SCAN": -0.55, "PBEsol": -0.53}, "parts_of_PBEsol's_shift_eV": {"initial_state": 0.02, "final_state": -0.55}, "change_eV": {"HSE06": -0.27, "r²SCAN": -0.27, "PBEsol": -0.27}, "parts_of_PBEsol's_change_eV": {"initial_state": -0.34, "final_state": 0.07}}], "near_atoms_angstrom": {"F259": [0.0, 0.0, 0.0], "Si165": [-1.19, -1.02, -0.14], "O243": [-2.55, -0.27, 0.24], "O200": [-0.93, -2.28, 0.82], "O225": [-1.28, -1.55, -1.65], "O251": [1.99, -1.3, -1.73], "H139": [0.39, 3.04, -1.2], "O241": [2.49, 2.18, -0.1], "O252": [3.28, -0.25, 0.37], "Si149": [2.95, -1.59, -0.45], "O212": [-0.59, -1.28, 3.2], "O193": [2.26, -2.71, 0.49], "Si142": [-0.64, -2.65, 2.36], "O223": [-2.64, 1.21, 2.41], "Si152": [-3.52, 0.29, 1.4], "Si167": [3.49, 1.3, 0.78], "Si138": [1.72, 3.44, -0.75]}, "PBEsol's initial-state changes of the near atoms' lines, with no hole, eV": {"Si165 2p": 0.52, "O243 1s": 0.24, "O200 1s": 0.27, "O225 1s": 0.22, "O251 1s": -0.34, "O241 1s": -0.07, "O252 1s": -0.1, "Si149 2p": -0.14, "O212 1s": 0.11, "O193 1s": -0.06, "Si142 2p": 0.13, "O223 1s": 0.09, "Si152 2p": 0.12, "Si167 2p": -0.05, "Si138 2p": -0.02}}], "agreement_of_the_functionals_on_the_changes": {"margin": 0.1, "all methods": {"on_each_atom's_sign": {"agree": 2, "disagree": 0}, "on_each_pair's_order": {"agree": 1, "disagree": 0}}, "r²SCAN against HSE06": {"on_each_atom's_sign": {"agree": 2, "disagree": 0}, "on_each_pair's_order": {"agree": 1, "disagree": 0}, "mean_difference": -0.005, "mean_absolute_difference_as_percent_of_the_mean_size": 1.1, "mean_absolute_difference_in_changes_between_atoms_as_percent_of_their_mean_size": 1.1}, "PBEsol against HSE06": {"on_each_atom's_sign": {"agree": 2, "disagree": 0}, "on_each_pair's_order": {"agree": 1, "disagree": 0}, "mean_difference": -0.02, "mean_absolute_difference_as_percent_of_the_mean_size": 4.3, "mean_absolute_difference_in_changes_between_atoms_as_percent_of_their_mean_size": 4.3}}, "median minutes for one hole on 32 CPUs, with each functional starting from the last one's orbitals": {"PBEsol": 4.2, "r²SCAN": 4.9, "HSE06": 20.6}, "run_times": ["single points of the ground state in VASP, in PBEsol, then r²SCAN, then HSE06, 2 runs (257 to 258 atoms): 2,171 to 2,620 s each on 32 vCPUs (AMD EPYC, Intel Xeon).", "single points with a core hole in VASP, in PBEsol, then r²SCAN, then HSE06, 12 runs (257 to 258 atoms): 1,170 to 2,900 s each on 32 vCPUs (AMD EPYC, Intel Xeon)."]}